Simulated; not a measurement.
{"formula": "C14H8Se2", "space_group": "P2_1/c", "property": "refractive index and optical absorption", "method": {"name": "r²SCAN+rVV10 by independent particles, moved to HSE06's gap, without excitons, local fields, phonons or spin–orbit coupling", "program": "dft", "known_error": "In our tests on three crystals of molecules or rare-gas atoms the refractive index was 6 to 9% too high, partly because their relaxed cells are denser than the measured ones."}, "notes": ["Local fields, which are strong in a molecule or a molecular ion, would lower the index most along its bonds, and can halve the birefringence.", "The onsets rest on HSE06's gap, which is too narrow in such crystals, and leave out excitons, which lower a real edge and so take back much of that error, or reverse it. In our two tests, that gap lay 0.3 and 0.4 eV above the measured edge of absorption.", "The remaining notes are on the crystal's structure and ground state.", "In a crystal of molecules, the gap in r²SCAN+rVV10 was typically 35 to 45% narrower than by G₀W₀ in our tests."], "structure": {"cell": {"a": 11.854, "b": 5.98, "c": 8.134, "beta": 108.32}, "sites": [["C", "4e", 0.0267, 0.0902, 0.4751], ["C", "4e", 0.1533, 0.0872, 0.523], ["C", "4e", 0.2024, 0.6068, 0.1188], ["C", "4e", 0.2302, 0.2408, 0.483], ["C", "4e", 0.3239, 0.6474, 0.1734], ["C", "4e", 0.3513, 0.199, 0.5358], ["C", "4e", 0.398, 0.0058, 0.6305], ["H", "4e", 0.1944, 0.1097, 0.9095], ["H", "4e", 0.3595, 0.7031, 0.7468], ["H", "4e", 0.4102, 0.1834, 0.0022], ["H", "4e", 0.4927, 0.5271, 0.1696], ["Se", "4e", 0.0855, 0.7027, 0.6544]], "relaxed_in": "r²SCAN+rVV10", "starting_structure": "a measured one from the Crystallography Open Database"}, "values": {"refractive_index_at_long_wavelengths": 2.05, "electronic_permittivity": 4.22, "refractive_index_at_589_nm": 2.19, "refractive_index_at_589_nm_by_polarisation": {"nearly perpendicular to the ab plane": 1.8, "along b": 2.17, "at 9° from a": 2.54}, "birefringence_at_long_wavelengths": 0.584, "birefringence_at_589_nm": 0.734, "abbe_number": 8.6, "onset_of_direct_absorption_at_1_per_μm_eV": 3.11, "onset_above_band_gap_eV": 0.01, "onset_of_direct_absorption_at_10_per_μm_eV": 3.25, "direct_absorption_at_589_nm_per_μm": 0, "efficiency_of_an_ideal_solar_cell_0.5_μm_thick_by_direct_absorption_percent": 3.2}, "ground_state": {"method": "r²SCAN+rVV10", "program": "dft", "energy_above_hull_meV_per_atom": 206, "magnetic_order": "none"}, "notes_on_the_results": {"notes": ["Every transition is moved up by 0.56 eV, which makes the least direct gap 3.10 eV, as in HSE06. That is also its band gap.", "The transition across r²SCAN+rVV10's least direct gap, at Γ, is weak: its Kane energy 2|p|²/m is 0.37 eV, as a mean over polarisations. The first transition at that point whose mean Kane energy is 1 eV or more lies 0.84 eV higher.", "Some polarisation reaches 1 per μm at 3.10 eV, and at 3.95 eV all of them do, a spread of 0.84 eV. The first polarisation lies at 25° from a and the last at 3° from c, 50° apart. In between, the strongest absorption falls back to 1.3 per μm, at 3.82 eV.", "Up to 10 eV, the mean ε₂, smoothed by 0.1 eV, has 5 peaks, of which the lowest in energy and the most prominent are 4.1 at 3.5 eV, 9.3 at 4.0 eV, 4.6 at 6.2 eV and 3.1 at 7.8 eV.", "Sunlight (AM1.5G) offers 1.3 mA/cm² above the band gap of 3.10 eV, of which a film 500 nm thick on a mirror, with no reflection at its front, absorbs 1.3. With only the radiative loss of a perfect absorber with that gap, a film's efficiency would be 3.2%.", "The remaining notes are on the crystal's structure and ground state.", "Its volume ends 6% smaller than in the measured structure from which it began. The calculation leaves out thermal and zero-point expansion."]}, "run_times": {"this_property": ["HSE06 single point with band energies (48 atoms, 18 k-points, bands at 7 k-points): 28 s on 16 vCPUs (AMD EPYC).", "r²SCAN+rVV10 single point with independent-particle optics (48 atoms, 36 k-points, 18-point k-mesh for the optics, 222 bands, k·p interpolation between the k-points): 32 s on 16 vCPUs (AMD EPYC).", "r²SCAN+rVV10 single point with independent-particle optics (48 atoms, 36 k-points, 1 k-point for the optics, 70 empty bands): 21 s on 16 vCPUs (AMD EPYC).", "Together these used 22 vCPU-minutes."]}}